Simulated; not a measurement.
{"formula": "AgSc2InTe4", "space_group": "Cmcm", "property": "optical response and colour of a metal", "method": {"name": "r²SCAN+rVV10", "program": "dft", "known_error": "In our tests on 21 metals, its reflectance near 633 nm missed the measured one by 4 percentage points in the median, but by 19 to 28 in copper, TiN and AuAl₂, and in an earlier test by 38 in VN."}, "notes": ["The spectrum is that of independent particles, without local fields or spin–orbit coupling. The free electrons' damping isn't calculated, but taken as 0.1 eV. The transitions between bands are smeared by 0.1 eV, and their lifetimes, which would smooth peaks and dips, are left out.", "A reflectance is a flat surface's at normal incidence, and the colour is that of its mirror reflection in daylight. They and ε are means over polarisations. The film is free-standing and has that mean ε, and the sunlight is AM1.5G. The sphere is far smaller than the wavelength, and a value for a range is a mean over photon energy.", "The remaining notes are on the crystal's structure and ground state.", "r²SCAN+rVV10 puts Cu's and Ag's filled d levels too high, so such a compound's gap is typically 0.6 to 1.1 eV too narrow, and can close."], "caution": "Some of these results are doubtful; see the notes after them.", "structure": {"cell": {"a": 4.21, "b": 14.25, "c": 15.12}, "sites": [["Ag", "4c", 0, 0.1597, 0.25], ["Sc", "8f", 0, 0.3729, 0.5724], ["In", "4c", 0, 0.8654, 0.25], ["Te", "4a", 0, 0, 0], ["Te", "4c", 0, 0.538, 0.25], ["Te", "8f", 0, 0.2687, 0.1015]], "relaxed_in": "r²SCAN+rVV10", "starting_structure": "a calculated one from the Alexandria database"}, "values": {"unscreened_plasma_energy_of_free_electrons_eV": null, "polarisation_of_plasmon_and_onset": "none, as they are those of the mean ε", "lowest_plasmon_eV": null, "interband_onset_eV": null, "reflectance_percent": {"450 nm": 44, "550 nm": 45, "633 nm": 47, "650 nm": 46}, "permittivity_at_633_nm": {"ε1": 18, "ε2": 17}, "interband_ε2": {"0.5 eV": 1.6, "0.75 eV": 2.2, "1 eV": 4.8, "1.25 eV": 6.2, "1.5 eV": 6.9, "2 eV": 17, "3 eV": 15, "5 eV": 8.1}, "colour_CIELAB": {"L*": 73, "a*": 1, "b*": 2, "C*": 2}, "sunlight_absorbed_by_an_opaque_piece_percent": 58, "daylight_through_a_10_nm_film_percent": 25, "width_of_hyperbolic_range_eV": 0.0, "absorption_of_a_small_sphere_in_water_um2_per_um3": {"400 to 700 nm": 10, "700 to 1350 nm": 1.8}, "mean_interband_ε2_from_800_to_2500_nm": 4.5}, "ground_state": {"method": "r²SCAN+rVV10", "program": "dft", "energy_above_hull_meV_per_atom": 112, "magnetic_order": "none"}, "notes_on_the_results": {"notes": ["In this method it is a semimetal, whose few free carriers depend on how the Fermi level is smeared. Their plasma energy comes out about 0.3 eV (0.3 along a, 0.2 along b and 0.2 along c), which is too rough to count as a value, and the plasmon gets none either.", "Up to 8 eV, the mean ε₂ of the transitions between bands has a local peak of 17 at 2.1 eV. It is already over 1 at 0.3 eV, the lowest energy that is looked at, so no onset is given.", "At 633 nm, depending on the polarisation, it reflects 47% along a, 45% along b and 49% along c, a contrast of 5 points by the unrounded values.", "The absorption of a small sphere of it in water has no strong, clear peak between 0.5 and 5 eV, but rises to 60 μm² per μm³ by 5 eV. The sphere's plasmon needs ε₁ near −3.5 and a small ε₂.", "From 7.25 eV to 7.58 eV, ε₁ is negative for one polarisation and positive for another, and that is the widest of several such stretches. But to count as hyperbolic it has to be larger in size than ε₂ in both, and no such range is 0.05 eV wide. Within that stretch it comes nearest at 7.36 eV, where ε is −0.91 + 4.0i along a, −0.50 + 5.1i along b and 0.19 + 4.5i along c."]}, "run_times": {"this_property": ["r²SCAN+rVV10 single point with independent-particle optics (16 atoms, 180 k-points, 262 bands, k·p interpolation between the k-points): 72 s on 16 vCPUs (AMD EPYC)."]}}